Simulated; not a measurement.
{"material": "amorphous La₄₁Ti₄₀Ta₁₉ oxide", "family": "optical oxide films and glasses", "design": {"base": "La", "second": "Ta", "second_percent": 19, "third": "Ti", "third_percent": 40, "fourth": null, "fourth_percent": 0}, "nominal_atomic_percent": {"La": 14.19, "O": 65.4, "Ta": 6.57, "Ti": 13.84}, "method": "One cell of this glass, which learned potentials quenched from the melt and DFT then relaxed. One cell's values scatter about the glass's. Springs kept the hot anions from pairing. So fast a quench leaves more disorder than a real glass has, and the composition may really crystallise or unmix. VASP then calculated the cells in r²SCAN+rVV10 at one k-point, without spin. A cell counts as relaxed if no force is over 0.15 eV/Å. A learned potential proposes how the ions follow a strain or a field, and directions in which it slides are pinned. That can leave one cell's modulus a fifth too high. The moduli are Voigt's averages, an upper bound. Neighbours are counted within 1.32 times the cation's usual distance to its three nearest anions, and their means are over the cations. The mean bond length averages each kind of bond's median. The formation energy is from the elements' crystals and molecules, whose runs had their own cutoff and k-meshes, with no correction. The electrons' responses are plain r²SCAN's. The spectrum is of independent electrons on a finer mesh, with the empty bands raised by HSE06's shift. Tauc's line is fitted where α is 30,000 to 200,000 per cm, and no gap is given where it ends well below the cells' lowest transitions. The index is at 633 nm, from ε∞ in a finite field, with that spectrum's dispersion.", "check_against_measurements": {"summary": "Against measurements on dense films and bulk glasses of oxides and oxynitrides, this method's mean error, and its root-mean-square error in a change, were: density 1% low and 5% (45 cases); Young's modulus 18% low and 21% (29 cases); index 1% high and 3% (34 cases); dielectric constant κ 3% low and 37% (76 cases); Tauc gap 13% low and 23% (31 cases, and 1 with no value). Over amorphous materials of all sorts, they were 1% high and 2% for 50 bond lengths, and 1% high and 13% for 53 coordination numbers. No formation energy or thermal conductivity was compared.", "properties": {"density": {"bar": "met", "least_change_taken_as_resolved": "12%"}, "Young's modulus": {"bar": "missed, with an error in a change of 21% (23% among films), against a bar of 11% and 64% for predicting no change", "least_change_taken_as_resolved": "26%"}, "refractive index": {"bar": "missed, with an error in a change of 4.1% among films, against a bar of 3.5% and 19% for predicting no change", "least_change_taken_as_resolved": "7%"}, "dielectric constant κ": {"bar": "missed, with an error in a change of 37% (45% among films), against a bar of 15% and 90% for predicting no change", "least_change_taken_as_resolved": "57%"}, "Tauc gap": {"bar": "missed, with an error in a change of 23%, against a bar of 9% and 39% for predicting no change", "least_change_taken_as_resolved": "26%"}, "mean bond length": {"bar": "missed, with an error in a change of 2.7% among films, against a bar of 2% and 22% for predicting no change", "least_change_taken_as_resolved": "4%"}, "mean coordination number": {"bar": "missed, with an error in a change of 13% (15% among films), against a bar of 10% and 69% for predicting no change", "least_change_taken_as_resolved": "17%"}}}, "known_limit": "In the comparison with measurements, five of nine films with much La or Zr had a calculated κ of 1.6 to 1.8 times the measured one, though two of LaLuO₃ had a third too little. So a rise in κ that comes from adding either may not be real.", "atoms_in_the_cell": {"La": 13, "O": 65, "Ta": 7, "Ti": 14}, "density_g_per_cm3": 6.047, "youngs_modulus_gpa": 109.378, "mean_coordination": 6.588, "mean_bond_length_angstrom": 2.228, "formation_energy_ev_per_atom": -3.489, "static_dielectric_constant": 24.208, "refractive_index": 2.181, "tauc_gap_ev": 4.522, "bulk_modulus_gpa": 111.912, "shear_modulus_gpa": 40.901, "electronic_dielectric_constant": 4.561, "hse06_gap_between_levels_at_gamma_ev": 4.457, "failures": [], "structure_from_the_learned_potential": {"cubic_cell_side_angstrom": 10.979, "positions_angstrom": {"La": [[5.522, 10.475, 3.874], [6.983, 1.062, 0.349], [4.691, 4.643, 5.634], [1.277, 7.919, 9.802], [3.792, 0.192, 7.889], [1.554, 10.23, 3.182], [1.793, 3.99, 7.977], [10.788, 6.602, 2.692], [6.849, 5.178, 0.749], [3.884, 7.001, 2.546], [0.61, 1.292, 10.847], [7.456, 7.072, 4.549], [7.344, 7.014, 8.506]], "O": [[5.523, 1.166, 2.207], [5.494, 1.394, 9.204], [2.392, 0.187, 1.056], [0.901, 8.1, 7.178], [7.703, 10.494, 2.327], [8.753, 7.291, 6.474], [3.43, 7.976, 0.168], [0.566, 8.489, 1.329], [5.382, 3.159, 0.309], [6.028, 6.392, 6.563], [6.342, 7.456, 10.97], [9.169, 1.005, 9.76], [3.354, 2.517, 6.8], [1.77, 3.333, 0.685], [3.686, 3.242, 2.177], [1.04, 1.531, 8.475], [5.571, 10.093, 0.387], [5.063, 7.898, 8.486], [10.372, 3.409, 9.857], [9.682, 8.088, 8.849], [3.241, 8.736, 6.581], [10.86, 9.954, 10.331], [8.214, 1.766, 7.272], [6.085, 3.513, 7.332], [8.492, 5.761, 10.198], [7.482, 4.863, 5.163], [10.894, 3.931, 3.081], [10.139, 10.629, 7.542], [8.546, 5.465, 2.887], [8.759, 7.922, 1.517], [7.37, 3.204, 1.981], [8.743, 4.252, 7.779], [2.626, 5.667, 6.575], [4.221, 5.529, 0.586], [0.79, 2.549, 5.992], [9.384, 3.341, 5.226], [6.093, 8.852, 5.618], [5.694, 0.385, 6.451], [1.944, 5.617, 2.429], [9.974, 9.215, 3.404], [4.056, 6.975, 4.967], [3.369, 0.263, 4.319], [7.923, 10.746, 5.025], [0.143, 6.09, 0.177], [4.539, 2.438, 4.494], [1.781, 7.937, 3.983], [7.434, 3.104, 9.901], [0.042, 5.772, 8.351], [6.897, 2.71, 4.37], [2.527, 3.864, 4.461], [6.212, 8.173, 2.687], [9.247, 1.893, 3.189], [8.305, 9.76, 10.846], [2.835, 6.169, 9.23], [3.699, 9.354, 2.386], [7.56, 9.885, 8.159], [5.679, 5.334, 9.42], [3.621, 3.392, 9.441], [5.491, 4.93, 3.136], [1.972, 0.235, 6.282], [10.428, 0.089, 1.774], [2.914, 10.06, 9.699], [1.423, 1.838, 3.452], [0.236, 6.396, 5.424], [10.577, 0.534, 4.882]], "Ta": [[1.809, 3.772, 2.661], [9.125, 10.91, 3.536], [3.703, 9.874, 0.483], [9.304, 9.923, 9.093], [2.755, 1.918, 5.079], [2.122, 7.339, 5.766], [5.569, 2.927, 2.912]], "Ti": [[4.926, 7.884, 6.529], [4.406, 6.675, 9.835], [10.171, 5.273, 9.937], [0.436, 0.856, 6.88], [10.451, 6.953, 6.963], [8.86, 2.648, 8.959], [7.072, 8.666, 1.105], [10.684, 2.384, 4.35], [9.985, 9.372, 1.114], [7.806, 3.566, 6.429], [5.531, 3.184, 9.103], [3.666, 3.82, 0.321], [7.375, 0.133, 6.773], [8.327, 3.76, 3.601]]}}, "structure_relaxed_by_dft": {"cubic_cell_side_angstrom": 10.951, "positions_angstrom": {"La": [[5.497, 10.433, 3.847], [6.972, 1.053, 0.324], [4.672, 4.648, 5.615], [1.257, 7.885, 9.786], [3.724, 0.287, 7.93], [1.541, 10.211, 3.181], [1.789, 3.972, 7.974], [10.743, 6.64, 2.722], [6.865, 5.188, 0.775], [3.868, 6.974, 2.547], [0.649, 1.244, 10.781], [7.43, 7.076, 4.547], [7.333, 6.991, 8.501]], "O": [[5.524, 1.156, 2.191], [5.505, 1.393, 9.212], [2.39, 0.199, 1.063], [0.909, 8.115, 7.171], [7.679, 10.421, 2.311], [8.722, 7.294, 6.47], [3.412, 7.946, 0.16], [0.572, 8.478, 1.324], [5.393, 3.169, 0.382], [6.014, 6.394, 6.556], [6.322, 7.433, 10.94], [9.159, 0.991, 9.721], [3.35, 2.576, 6.762], [1.744, 3.321, 0.674], [3.647, 3.203, 2.168], [1.202, 1.437, 8.44], [5.554, 10.051, 0.378], [5.044, 7.869, 8.493], [10.418, 3.359, 9.74], [9.662, 8.078, 8.816], [3.24, 8.74, 6.577], [10.822, 9.913, 10.303], [8.141, 1.734, 7.256], [6.057, 3.512, 7.325], [8.493, 5.718, 10.159], [7.458, 4.859, 5.16], [10.818, 3.915, 3.078], [10.147, 10.611, 7.51], [8.517, 5.486, 2.892], [8.738, 7.893, 1.488], [7.388, 3.203, 1.982], [8.724, 4.217, 7.747], [2.608, 5.656, 6.563], [4.215, 5.515, 0.599], [0.769, 2.525, 6.001], [9.349, 3.312, 5.23], [6.103, 8.86, 5.649], [5.589, 0.392, 6.424], [1.912, 5.615, 2.422], [9.916, 9.125, 3.445], [4.047, 6.981, 4.968], [3.382, 0.303, 4.214], [7.869, 10.74, 5.006], [0.157, 6.06, 0.193], [4.556, 2.468, 4.473], [1.773, 7.934, 3.982], [7.436, 3.1, 9.888], [0.051, 5.788, 8.355], [6.895, 2.716, 4.345], [2.511, 3.863, 4.429], [6.185, 8.138, 2.678], [9.211, 1.851, 3.196], [8.276, 9.738, 10.804], [2.834, 6.125, 9.224], [3.679, 9.316, 2.377], [7.523, 9.866, 8.133], [5.67, 5.298, 9.409], [3.632, 3.345, 9.435], [5.471, 4.935, 3.107], [2.023, 0.252, 6.183], [10.391, 0.057, 1.793], [2.865, 10.038, 9.684], [1.397, 1.845, 3.457], [0.237, 6.407, 5.429], [10.566, 0.494, 4.859]], "Ta": [[1.756, 3.769, 2.631], [9.097, 10.841, 3.539], [3.689, 9.838, 0.49], [9.264, 9.924, 9.039], [2.774, 1.937, 5.033], [2.121, 7.334, 5.762], [5.552, 2.931, 2.865]], "Ti": [[4.921, 7.895, 6.549], [4.397, 6.647, 9.838], [10.175, 5.225, 9.925], [0.489, 0.831, 6.843], [10.421, 6.972, 6.967], [8.839, 2.639, 8.903], [7.056, 8.651, 1.101], [10.638, 2.35, 4.338], [9.953, 9.349, 1.073], [7.771, 3.539, 6.387], [5.555, 3.201, 9.09], [3.66, 3.803, 0.334], [7.273, 0.121, 6.736], [8.322, 3.764, 3.594]]}}, "run_times": ["melt and quench on the learned potential PET-MAD-S 1.6 (with VASP's single points, to correct its pressure), 6 runs (98 to 104 atoms): 7,317 to 10,290 s each on 4 vCPUs (AMD EPYC, Intel Xeon).", "r²SCAN+rVV10 relaxation in VASP, 6 runs (98 to 104 atoms): 568 to 9,259 s each on 16 vCPUs (AMD EPYC, Intel Xeon).", "r²SCAN response to a field in VASP, 4 runs (98 to 104 atoms): 1,686 to 4,693 s each on 16 vCPUs (AMD EPYC, Intel Xeon).", "r²SCAN+rVV10 force constants in VASP, 4 runs (98 to 104 atoms): 708 to 1,603 s each on 16 vCPUs (AMD EPYC, Intel Xeon).", "r²SCAN+rVV10 elastic constants in VASP, 5 runs (98 to 104 atoms): 1,871 to 4,397 s each on 16 vCPUs (AMD EPYC, Intel Xeon).", "HSE06 levels in VASP, 4 runs (98 to 104 atoms): 436 to 779 s each on 16 vCPUs (AMD EPYC).", "r²SCAN optical spectrum in VASP, 4 runs (98 to 104 atoms): 1,049 to 1,551 s each on 16 vCPUs (AMD EPYC, Intel Xeon).", "r²SCAN+rVV10 elastic constants in VASP, with no result: 2,099 s on 16 vCPUs (AMD EPYC)."]}